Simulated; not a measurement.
{"formula": "LaCo3Si2", "space_group": "Imma", "property": "relaxed structure and formation energy", "method": {"name": "r²SCAN", "program": "dft", "known_error": "On alloys and other crystals with few anions or none in our tests, it missed measured formation enthalpies by 0.05 eV per atom and volumes by 1.5% on average. Its competing phases and elements may have used any of our builds. Put on one zero, their energies agreed within 0.13 meV per atom in nine of ten, but about one magnetic run in fifty ended in another state."}, "notes": ["A learned potential took the relaxation's first steps, and DFT finished it. No distortion of lower symmetry was looked for, except any that an order of spins or orbitals brings, so the crystal may be unstable against one.", "The hull is built from a list of measured and predicted phases of these elements, in the same method. Most of those were relaxed by a learned potential and then loosely by DFT, which in a few left the potential's cell as it was.", "In our tests the cohesive energies of 22 transition metals missed by 0.4 eV per atom on average, and a compound carries its elements' errors in proportion.", "The states at the Fermi level are averaged over about 0.1 eV.", "A label such as Co1 counts that element's sites, in the structure's order.", "The formation energy is relative to double hcp La, ferromagnetic fcc Co (lower in r²SCAN than its usual form) and diamond Si.", "Our list of phases has no other structure of this formula, so none was compared.", "r²SCAN puts the magnetic metals Cr, Fe and Co too low in energy beside many of their compounds, so one that has been made can seem unstable, most of all where that element is among its competing phases. In our tests, the formation energies of CoSb, Co₂P, Zr₂Co, HfCo₂, FeGe, FeSi and Cr₃Si lay about 0.1 to 0.2 eV per atom above measured ones, but those of Pt's alloys with Cr or Fe (CrPt₃, FePt, FePt₃ and Fe₃Pt) lay about as far below."], "values": {"formation_energy_eV_per_atom": -0.507, "energy_above_hull_meV_per_atom": 37, "cohesive_energy_eV_per_atom": 5.08, "band_gap_eV": 0.0, "states_at_fermi_level_per_eV_per_atom": 0.24, "unenhanced_sommerfeld_coefficient_mJ_per_K2_per_mol_of_atoms": 0.56, "density_g_per_cm3": 7.3, "volume_Å3_per_atom": 14.1, "magnetic_order": "none", "dimensions_of_bonding": 3, "is_polar": false, "nearest_neighbours_Å": {"Co–Si": 2.3, "La–Co": 2.98}, "neighbours": {"La": "12 Co (6 at 2.98 to 2.99 and 6 at 3.36 to 3.39 Å), 6 Si (2 at 3.08, 2 at 3.10 and 2 at 3.18 Å) and 2 La at 3.39 Å", "Co1": "4 Si at 2.34 Å, 4 Co at 2.70 Å and 4 La (2 at 2.99 and 2 at 3.36 Å)", "Co2": "4 Si at 2.30 Å, 5 Co (2 at 2.70, 2 at 2.72 and 1 at 2.93 Å) and 4 La (2 at 2.98 and 2 at 3.39 Å)", "Si": "6 Co (4 at 2.30 and 2 at 2.34 Å), 1 Si at 2.59 Å and 3 La (1 at 3.08, 1 at 3.10 and 1 at 3.18 Å)"}, "lowest_mixture_of_other_formulas": [{"formula": "LaCo2Si2", "space_group": "I4/mmm", "share_of_atoms": 0.833, "formation_energy_eV_per_atom": -0.653, "structure_is_from": "the Materials Project"}, {"formula": "Co", "share_of_atoms": 0.167}], "energy_above_that_mixture_meV_per_atom": 37}, "structure": {"cell": {"a": 6.733, "b": 9.351, "c": 5.373}, "sites": [["La", "4e", 0, 0.25, 0.7097], ["Co", "4c", 0.25, 0.25, 0.25], ["Co", "8f", 0.2823, 0, 0], ["Si", "8h", 0, 0.0779, 0.1992]], "relaxed_in": "r²SCAN", "before_relaxation": {"source": "a calculated one, made by putting other elements into a structure from the Materials Project or the Crystallography Open Database and relaxing it with the learned potential PET-OMat", "space_group": "Imma", "cell": {"a": 6.858, "b": 9.364, "c": 5.378}, "sites": [["La", "4e", 0, 0.25, 0.7149], ["Co", "4c", 0.25, 0.25, 0.25], ["Co", "8f", 0.2789, 0, 0], ["Si", "8h", 0, 0.0793, 0.2043]]}}, "notes_on_the_results": {"notes": ["The relaxed crystal is itself among the listed phases, one built by analogy with a form of ErCo₃Si₂.", "No lower state came from starting with parallel or opposed spins.", "Its electrons could fill whole bands, but these overlap the next by at least 0.89 eV."]}, "run_times": {"relaxation_and_ground_state": ["The learned potential PET-OMat, first guess at the structure, which DFT may not use (12 atoms): 8 s on 4 vCPUs (AMD EPYC).", "r²SCAN single point, 15 runs: from 11 s (12 atoms, 192 k-points, light settings) to 1.9 min (24 atoms, 96 k-points, spin-polarised, light settings) on 4 vCPUs, summing to 10 min.", "r²SCAN single point (24 atoms, 120 k-points, spin-polarised, light settings): 25 s on 16 vCPUs (AMD EPYC).", "r²SCAN single point (24 atoms, 120 k-points, spin-polarised, light settings): 4 s on one H100 GPU.", "r²SCAN relaxation (12 atoms, 240 k-points, 6 steps): 16 s on 4 vCPUs (Intel Xeon 6975P-C).", "r²SCAN single point with band energies (12 atoms, 288 k-points, bands at 225 k-points): 17 s on 16 vCPUs (AMD EPYC).", "Together these used 54 vCPU-minutes and 4 s of an H100."]}}